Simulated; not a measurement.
{"material": "amorphous Hf₀.₇Ta₀.₃O₂.₁₅ on monolayer MoSe₂", "family": "amorphous insulators on monolayer channels", "design": {"channel": "MoSe2", "host": "Hf", "guest": "Ta", "share": 0.3, "nitrogen": 0}, "what": "one periodic stack of amorphous Hf₀.₇Ta₀.₃O₂.₁₅ and monolayer MoSe₂, with two interfaces", "formula": "Hf28Mo12Ta12H8O90Se24", "method": "A stack is periodic, with one perfect trigonal prismatic sheet of 12 formula units between the two faces of a film of the insulator. The film was melted and quenched alone by the learned potential PET-MAD, with every mass set to 25 u, and four hydrogens on each face, which extra anions balance (two H₂O in an oxide). Restraints kept it within 21 Å, the anions apart, and each hydrogen on an anion near its face. That potential, with D3's dispersion, laid the sheet on the film and set the stack's height. Then r²SCAN+rVV10 relaxed its atoms for up to about eight steps at Γ, and r²SCAN at one other k-point lined up the sheet and the film's middle by the potentials at their atoms. The insulator's edges are medians over 6 cells of the glass alone, which PET-MAD quenched and r²SCAN relaxed. They are from PBE0 with 1/ε∞ of exact exchange, in one snapshot of PET-MAD's zero-point and 300 K vibrations. The sheet is cut from the 2H crystal, as r²SCAN+rVV10 relaxes that. Its edges are the free sheet's in HSE06, each moved as spin–orbit coupling moves r²SCAN's. The code is our DFT code, but for the crystal, the spin–orbit shifts and the glass's ε∞, which are VASP's.", "check_against_measurements": {"summary": "This method failed its check, against 20 barriers for holes by photoemission on MoS₂ and WS₂ of one or more layers. A change of insulator was 1.31 eV off (root mean square), where 0.5 was allowed and predicting no change gives 1.28. The values were 1.0 eV off, and the worst, one each of TiO₂ and ZnO, 2.5 eV. Three changes of channel on silica were 0.95 eV off, against 0.57. Six conduction edges by internal photoemission were from 0.4 eV too low to 1.4 eV too high. These figures are from before hydrogen was tethered to the anions in the melt. The channel's gap, which the barrier for electrons subtracts, is unchecked, as are the density, the permittivity and the bonds.", "properties": {}}, "caveats": ["The barriers rest on the dipoles of the film's faces, which the potential and the assumed amount of hydrogen set, and the standard errors leave that out. The potential feels no long-range field, and nothing keeps a film unpolarised. So a stack's barriers are for the film's middle, between faces whose own can differ by 2 eV. An insulator that is grown on a sheet may meet it quite differently, and its screening of the sheet's gap isn't included.", "A stack has a gap if r²SCAN gives it over 0.3 eV at its one k-point. The others are averaged in, and the mean is unsound if they are the majority.", "By our own rule, a cell is partly crystallised if its cations' strongest Bragg peak is over half a perfect crystal's. Glassy ones have 0.15 to 0.4 of it, and some lie between.", "The hybrid's gaps of these glasses can miss those of real films by about 2 eV either way. Silica's is 9.9 eV against a measured 8.9 (Afanas'ev and Stesmans, 2000).", "The quick quench leaves defects in some films, such as molecules of water, or silicon with under four anions."], "this_stack": {"electron_barrier_ev": 1.696, "hole_barrier_ev": 2.266, "r2scan_gap_at_one_k_point_ev": 2.005}, "mean_of_all_stacks": {"electron_barrier_ev": 1.272, "hole_barrier_ev": 2.693, "percent_with_a_gap": 100.0}, "partly_crystallised": false, "strongest_bragg_peak_of_the_cations": 0.227, "closest_pair_across_without_hydrogen": {"atoms": "Se–O", "angstrom": 3.24}, "hydrogens_on_no_anion": 0, "oxygens_with_two_or_more_hydrogens": 0, "quench_ps": 13.8, "structure_from_learned_potential": {"lattice_angstrom": [[11.46, 0.0, 0.0], [-5.73, 9.924, 0.0], [0.0, 0.0, 25.913]], "sites_fractional": [["Mo", 0.1714, 0.6735, 0.0605], ["Se", 0.8379, 0.3398, 0.9969], ["Se", 0.8377, 0.3394, 0.1246], ["Mo", 0.3376, 0.0067, 0.0605], ["Se", 0.0045, 0.6732, 0.9968], ["Se", 0.0051, 0.6738, 0.1245], ["Mo", 0.1704, 0.1731, 0.0613], ["Se", 0.8384, 0.8399, 0.9963], ["Se", 0.838, 0.84, 0.1242], ["Mo", 0.3366, 0.507, 0.0609], ["Se", 0.0049, 0.1734, 0.9969], ["Se", 0.0032, 0.1728, 0.1246], ["Mo", 0.5043, 0.8414, 0.0602], ["Se", 0.171, 0.5067, 0.9965], ["Se", 0.1704, 0.507, 0.1246], ["Mo", 0.5052, 0.3404, 0.0612], ["Se", 0.1707, 0.0073, 0.9971], ["Se", 0.1709, 0.0063, 0.1247], ["Mo", 0.6732, 0.6735, 0.0601], ["Se", 0.3376, 0.3408, 0.9982], ["Se", 0.3378, 0.341, 0.1249], ["Mo", 0.8377, 0.0063, 0.0604], ["Se", 0.5046, 0.6742, 0.997], ["Se", 0.5064, 0.6742, 0.1229], ["Mo", 0.6709, 0.1733, 0.0608], ["Se", 0.3375, 0.8407, 0.9962], ["Se", 0.3377, 0.8403, 0.1242], ["Mo", 0.8389, 0.5065, 0.061], ["Se", 0.5043, 0.1741, 0.9968], ["Se", 0.5041, 0.1729, 0.1246], ["Mo", 0.0045, 0.8399, 0.0606], ["Se", 0.6728, 0.5057, 0.9973], ["Se", 0.6722, 0.5076, 0.1246], ["Mo", 0.0044, 0.3401, 0.0607], ["Se", 0.6714, 0.0073, 0.9965], ["Se", 0.6709, 0.0062, 0.1241], ["O", 0.4751, 0.6191, 0.4354], ["Hf", 0.5922, 0.5298, 0.4413], ["O", 0.5474, 0.6172, 0.6092], ["O", 0.1689, 0.1362, 0.4093], ["Ta", 0.011, 0.5719, 0.784], ["O", 0.0966, 0.0875, 0.8543], ["Hf", 0.8675, 0.9075, 0.4773], ["Hf", 0.5479, 0.9289, 0.7056], ["O", 0.0, 0.1262, 0.3461], ["O", 0.4603, 0.4813, 0.7065], ["Hf", 0.3434, 0.7382, 0.5605], ["Hf", 0.9278, 0.1244, 0.6829], ["Ta", 0.3793, 0.0731, 0.321], ["Ta", 0.664, 0.2807, 0.5264], ["O", 0.48, 0.4543, 0.5114], ["O", 0.668, 0.5054, 0.6489], ["O", 0.0643, 0.1545, 0.7468], ["Hf", 0.1326, 0.0032, 0.7159], ["Ta", 0.5856, 0.6528, 0.6805], ["O", 0.373, 0.089, 0.3968], ["Hf", 0.3316, 0.1968, 0.4554], ["Ta", 0.4811, 0.4391, 0.8327], ["O", 0.6804, 0.879, 0.4416], ["O", 0.9871, 0.3357, 0.4639], ["O", 0.3756, 0.2923, 0.8867], ["Hf", 0.5355, 0.4441, 0.5854], ["O", 0.4599, 0.81, 0.8253], ["O", 0.7667, 0.032, 0.7319], ["O", 0.1361, 0.8873, 0.3974], ["O", 0.2353, 0.5013, 0.7271], ["O", 0.2058, 0.6115, 0.622], ["O", 0.296, 0.3083, 0.7967], ["Ta", 0.0512, 0.9933, 0.3586], ["Hf", 0.0831, 0.4555, 0.6691], ["Hf", 0.9163, 0.4352, 0.4182], ["O", 0.7827, 0.2757, 0.381], ["O", 0.3942, 0.6788, 0.356], ["O", 0.5081, 0.9904, 0.4174], ["O", 0.2515, 0.3802, 0.4443], ["O", 0.7652, 0.9977, 0.529], ["O", 0.2602, 0.0715, 0.5961], ["Ta", 0.6681, 0.973, 0.5983], ["O", 0.3175, 0.8848, 0.343], ["O", 0.9714, 0.6878, 0.8192], ["O", 0.9229, 0.2904, 0.7124], ["Hf", 0.2678, 0.3395, 0.7231], ["O", 0.787, 0.8439, 0.8271], ["O", 0.5414, 0.8196, 0.5496], ["O", 0.6609, 0.2937, 0.7181], ["O", 0.8622, 0.575, 0.7351], ["O", 0.2083, 0.7102, 0.4148], ["O", 0.415, 0.5581, 0.8112], ["O", 0.4046, 0.702, 0.2339], ["O", 0.9751, 0.9043, 0.7643], ["O", 0.4342, 0.8442, 0.634], ["O", 0.8216, 0.3015, 0.556], ["Hf", 0.9443, 0.0425, 0.8076], ["Hf", 0.3917, 0.7877, 0.2949], ["Hf", 0.9091, 0.206, 0.5232], ["Hf", 0.5875, 0.9603, 0.4844], ["O", 0.9024, 0.8962, 0.4024], ["O", 0.04, 0.0418, 0.6564], ["O", 0.5497, 0.2156, 0.3293], ["O", 0.3348, 0.3587, 0.5962], ["O", 0.4931, 0.3425, 0.4138], ["O", 0.3741, 0.8416, 0.4904], ["O", 0.9354, 0.5746, 0.3685], ["O", 0.0926, 0.6089, 0.7147], ["Hf", 0.2755, 0.5742, 0.4219], ["O", 0.2406, 0.2097, 0.5172], ["Hf", 0.0656, 0.2487, 0.4095], ["Hf", 0.151, 0.1692, 0.5952], ["Hf", 0.1238, 0.909, 0.547], ["O", 0.1078, 0.4429, 0.3834], ["O", 0.8521, 0.1438, 0.8244], ["O", 0.9841, 0.7196, 0.5742], ["Hf", 0.6019, 0.2186, 0.4094], ["Hf", 0.4305, 0.0544, 0.6082], ["Ta", 0.8799, 0.6341, 0.5164], ["O", 0.5485, 0.5394, 0.8956], ["O", 0.8602, 0.1116, 0.6101], ["O", 0.1775, 0.6792, 0.288], ["O", 0.423, 0.9794, 0.2605], ["O", 0.3046, 0.017, 0.883], ["O", 0.7494, 0.7187, 0.7127], ["Hf", 0.2802, 0.4066, 0.5231], ["O", 0.6302, 0.0768, 0.6487], ["O", 0.2656, 0.8601, 0.5828], ["O", 0.6633, 0.6375, 0.3762], ["O", 0.5107, 0.733, 0.7264], ["O", 0.3932, 0.0123, 0.684], ["O", 0.6004, 0.8827, 0.3179], ["O", 0.179, 0.6081, 0.8131], ["O", 0.5671, 0.0551, 0.5549], ["O", 0.9734, 0.5698, 0.482], ["O", 0.6531, 0.5456, 0.8046], ["Hf", 0.4571, 0.1606, 0.7428], ["O", 0.9093, 0.4525, 0.6435], ["O", 0.987, 0.82, 0.4874], ["O", 0.7435, 0.6771, 0.4865], ["O", 0.0927, 0.2969, 0.5567], ["O", 0.9542, 0.1072, 0.4632], ["O", 0.1227, 0.297, 0.6598], ["Ta", 0.7754, 0.4528, 0.6821], ["Hf", 0.8232, 0.709, 0.7814], ["O", 0.884, 0.3977, 0.7995], ["O", 0.237, 0.0977, 0.3097], ["Ta", 0.2807, 0.1446, 0.8436], ["O", 0.7071, 0.1655, 0.4754], ["O", 0.0148, 0.0027, 0.5511], ["Hf", 0.2369, 0.7784, 0.6696], ["O", 0.2753, 0.5794, 0.5091], ["O", 0.2547, 0.9854, 0.4846], ["O", 0.6662, 0.8621, 0.652], ["Hf", 0.7777, 0.2031, 0.7691], ["O", 0.1149, 0.8467, 0.6809], ["O", 0.541, 0.2575, 0.5884], ["O", 0.3441, 0.8018, 0.7343], ["O", 0.3153, 0.1955, 0.7006], ["O", 0.0106, 0.8453, 0.3121], ["O", 0.5677, 0.0664, 0.7645], ["O", 0.2708, 0.0409, 0.7789], ["O", 0.4867, 0.2685, 0.8074], ["O", 0.4985, 0.1902, 0.4852], ["Ta", 0.3501, 0.6611, 0.7802], ["Hf", 0.5961, 0.7591, 0.381], ["Ta", 0.3062, 0.9021, 0.4303], ["O", 0.7252, 0.3959, 0.456], ["Hf", 0.0836, 0.7389, 0.3451], ["O", 0.7178, 0.4736, 0.5473], ["H", 0.1335, 0.5953, 0.2696], ["H", 0.4231, 0.6722, 0.2019], ["H", 0.4695, 0.0224, 0.229], ["H", 0.6745, 0.9694, 0.3086], ["H", 0.7029, 0.819, 0.8441], ["H", 0.2686, 0.9254, 0.8717], ["H", 0.4777, 0.9008, 0.8194], ["H", 0.4938, 0.492, 0.925]]}, "structure_after_r2scan": {"lattice_angstrom": [[11.46, 0.0, 0.0], [-5.73, 9.924, 0.0], [0.0, 0.0, 25.913]], "sites_fractional": [["Mo", 0.2208, 0.7532, 0.062], ["Se", 0.8879, 0.4196, 0.9975], ["Se", 0.8873, 0.4192, 0.1258], ["Mo", 0.3876, 0.087, 0.0618], ["Se", 0.055, 0.7534, 0.9976], ["Se", 0.0543, 0.7532, 0.1262], ["Mo", 0.2199, 0.2523, 0.0627], ["Se", 0.8886, 0.9198, 0.9973], ["Se", 0.8878, 0.9195, 0.1257], ["Mo", 0.3883, 0.588, 0.0625], ["Se", 0.0546, 0.2526, 0.9977], ["Se", 0.053, 0.2522, 0.1263], ["Mo", 0.5551, 0.9198, 0.0616], ["Se", 0.2214, 0.5866, 0.9979], ["Se", 0.2194, 0.586, 0.1259], ["Mo", 0.5552, 0.4201, 0.0621], ["Se", 0.2208, 0.0875, 0.998], ["Se", 0.221, 0.0858, 0.1264], ["Mo", 0.7218, 0.7528, 0.0613], ["Se", 0.3861, 0.4197, 0.9997], ["Se", 0.3883, 0.4203, 0.1265], ["Mo", 0.8877, 0.0862, 0.0616], ["Se", 0.5545, 0.7528, 0.9973], ["Se", 0.5575, 0.7549, 0.1256], ["Mo", 0.7207, 0.2529, 0.0616], ["Se", 0.3877, 0.9197, 0.9979], ["Se", 0.3887, 0.9203, 0.1258], ["Mo", 0.8883, 0.5865, 0.0618], ["Se", 0.5539, 0.2534, 0.9974], ["Se", 0.5546, 0.253, 0.126], ["Mo", 0.0549, 0.9199, 0.0619], ["Se", 0.722, 0.5858, 0.9975], ["Se", 0.722, 0.587, 0.126], ["Mo", 0.0541, 0.4189, 0.0618], ["Se", 0.7211, 0.0863, 0.9974], ["Se", 0.7212, 0.0865, 0.1257], ["O", 0.461, 0.5949, 0.4354], ["Hf", 0.5784, 0.5054, 0.4415], ["O", 0.5248, 0.5928, 0.6089], ["O", 0.1538, 0.1122, 0.409], ["Ta", 0.9961, 0.5512, 0.7828], ["O", 0.0932, 0.0728, 0.8556], ["Hf", 0.853, 0.8852, 0.4771], ["Hf", 0.533, 0.9091, 0.7051], ["O", 0.9865, 0.1018, 0.3452], ["O", 0.4492, 0.4622, 0.7072], ["Hf", 0.3307, 0.7159, 0.5599], ["Hf", 0.9163, 0.1042, 0.6833], ["Ta", 0.3646, 0.0477, 0.3205], ["Ta", 0.6501, 0.2596, 0.5259], ["O", 0.4655, 0.433, 0.5112], ["O", 0.6581, 0.4934, 0.6473], ["O", 0.0536, 0.1368, 0.7474], ["Hf", 0.1238, 0.9854, 0.7161], ["Ta", 0.5726, 0.633, 0.6796], ["O", 0.358, 0.0641, 0.3965], ["Hf", 0.3166, 0.1713, 0.4548], ["Ta", 0.4721, 0.4265, 0.8326], ["O", 0.6654, 0.8547, 0.442], ["O", 0.9749, 0.3148, 0.4633], ["O", 0.3716, 0.2844, 0.8869], ["Hf", 0.5207, 0.4229, 0.5849], ["O", 0.4459, 0.7925, 0.823], ["O", 0.7501, 0.0121, 0.7295], ["O", 0.1221, 0.8641, 0.3966], ["O", 0.2232, 0.4826, 0.7257], ["O", 0.1924, 0.5897, 0.6208], ["O", 0.2865, 0.2915, 0.7969], ["Ta", 0.0375, 0.9688, 0.3582], ["Hf", 0.0703, 0.4344, 0.668], ["Hf", 0.9031, 0.4138, 0.4179], ["O", 0.7689, 0.2544, 0.3809], ["O", 0.3788, 0.656, 0.3566], ["O", 0.4949, 0.9681, 0.4174], ["O", 0.2371, 0.3575, 0.4437], ["O", 0.7527, 0.9774, 0.5288], ["O", 0.2464, 0.0502, 0.5954], ["Ta", 0.6557, 0.9536, 0.5983], ["O", 0.3058, 0.8606, 0.3442], ["O", 0.9598, 0.669, 0.8178], ["O", 0.912, 0.2707, 0.7122], ["Hf", 0.2553, 0.321, 0.7236], ["O", 0.7834, 0.827, 0.8291], ["O", 0.5288, 0.7997, 0.5498], ["O", 0.6475, 0.2773, 0.7162], ["O", 0.8502, 0.5576, 0.7334], ["O", 0.1917, 0.6858, 0.4147], ["O", 0.4013, 0.5409, 0.8102], ["O", 0.4007, 0.6756, 0.2358], ["O", 0.9655, 0.888, 0.7642], ["O", 0.4194, 0.8248, 0.6338], ["O", 0.8059, 0.2776, 0.5559], ["Hf", 0.9408, 0.0259, 0.8095], ["Hf", 0.3788, 0.7633, 0.2943], ["Hf", 0.8961, 0.185, 0.5221], ["Hf", 0.5743, 0.9387, 0.4843], ["O", 0.8887, 0.8732, 0.4024], ["O", 0.0283, 0.0216, 0.6571], ["O", 0.5344, 0.1899, 0.3288], ["O", 0.3205, 0.3354, 0.5953], ["O", 0.4774, 0.3181, 0.4136], ["O", 0.3608, 0.8172, 0.4897], ["O", 0.9223, 0.5519, 0.3678], ["O", 0.0786, 0.5871, 0.7134], ["Hf", 0.261, 0.551, 0.4214], ["O", 0.2249, 0.186, 0.5162], ["Hf", 0.0519, 0.2253, 0.4085], ["Hf", 0.1373, 0.1471, 0.5953], ["Hf", 0.1101, 0.8875, 0.5469], ["O", 0.0935, 0.4191, 0.3827], ["O", 0.8439, 0.1246, 0.8224], ["O", 0.9712, 0.6985, 0.5746], ["Hf", 0.588, 0.1953, 0.4088], ["Hf", 0.4174, 0.0336, 0.6078], ["Ta", 0.8666, 0.6133, 0.5167], ["O", 0.5469, 0.54, 0.8924], ["O", 0.8468, 0.0915, 0.611], ["O", 0.1644, 0.6554, 0.2874], ["O", 0.4033, 0.9491, 0.2604], ["O", 0.3092, 0.0091, 0.8835], ["O", 0.737, 0.702, 0.7126], ["Hf", 0.2648, 0.3826, 0.5221], ["O", 0.6137, 0.0557, 0.6478], ["O", 0.2513, 0.8379, 0.5824], ["O", 0.6498, 0.6139, 0.3769], ["O", 0.4943, 0.7116, 0.7246], ["O", 0.3799, 0.995, 0.6836], ["O", 0.5852, 0.8579, 0.3182], ["O", 0.1641, 0.5867, 0.8113], ["O", 0.5527, 0.0332, 0.5543], ["O", 0.9577, 0.5466, 0.4821], ["O", 0.6432, 0.5289, 0.8031], ["Hf", 0.4463, 0.1449, 0.742], ["O", 0.8952, 0.4314, 0.6428], ["O", 0.9736, 0.7984, 0.4875], ["O", 0.7297, 0.6551, 0.4865], ["O", 0.0783, 0.2746, 0.5566], ["O", 0.9399, 0.0852, 0.4624], ["O", 0.1109, 0.2768, 0.6597], ["Ta", 0.7627, 0.436, 0.6804], ["Hf", 0.8127, 0.6926, 0.7807], ["O", 0.868, 0.3774, 0.7986], ["O", 0.2234, 0.0747, 0.3102], ["Ta", 0.2784, 0.1323, 0.8445], ["O", 0.6937, 0.1436, 0.475], ["O", 0.0005, 0.9815, 0.5513], ["Hf", 0.2215, 0.7567, 0.6682], ["O", 0.2622, 0.5568, 0.5086], ["O", 0.2402, 0.9609, 0.4842], ["O", 0.6513, 0.8391, 0.6504], ["Hf", 0.766, 0.1829, 0.7685], ["O", 0.1019, 0.8267, 0.6816], ["O", 0.5281, 0.2374, 0.5887], ["O", 0.3294, 0.7829, 0.7329], ["O", 0.3034, 0.1785, 0.7], ["O", 0.9979, 0.8218, 0.3114], ["O", 0.5548, 0.0494, 0.7638], ["O", 0.2609, 0.0269, 0.7793], ["O", 0.4772, 0.2532, 0.8069], ["O", 0.4845, 0.1668, 0.4853], ["Ta", 0.3353, 0.6421, 0.7786], ["Hf", 0.5812, 0.7344, 0.3814], ["Ta", 0.2926, 0.8782, 0.4297], ["O", 0.7096, 0.3729, 0.4556], ["Hf", 0.0709, 0.7156, 0.3446], ["O", 0.7026, 0.4519, 0.5464], ["H", 0.1172, 0.5706, 0.2696], ["H", 0.366, 0.6132, 0.2077], ["H", 0.4353, 0.9821, 0.2259], ["H", 0.6615, 0.9396, 0.3058], ["H", 0.704, 0.7999, 0.8499], ["H", 0.2779, 0.9158, 0.8755], ["H", 0.464, 0.8839, 0.8186], ["H", 0.4897, 0.5122, 0.9227]]}, "definitions": "The barrier for holes is the channel's valence edge less the insulator's, and that for electrons is the insulator's conduction edge less the channel's. By our own rule, the glass's valence edge passes over one filled level for every 20 anions, which in oxides usually puts it 0.2 to 0.7 eV under the highest, and with nitrogen can put it further. Its conduction edge passes over up to as many empty levels that are spread over fewer than ten atoms.", "run_times": ["r²SCAN and HSE06 on the channel in our DFT code, 2 runs (3 to 12 atoms): 10 to 58 s each on 16 vCPUs (AMD EPYC).", "melt, quench and vibrations of the glass with PET-MAD, 6 runs (104 atoms): 1,465 to 3,469 s each on 4 vCPUs (AMD EPYC, Intel Xeon).", "r²SCAN relaxation of the glass in our DFT code, 6 runs (104 atoms): 164 to 480 s each on 16 vCPUs (AMD EPYC).", "levels of the glass in our DFT code, once with HSE06 and twice with dielectric-dependent PBE0, 6 runs (104 atoms): 425 to 805 s each on 16 vCPUs (AMD EPYC, Intel Xeon).", "melt and quench of the film with PET-MAD, 16 runs (138 atoms): 1,386 to 2,705 s each on 4 vCPUs (AMD EPYC, Intel Xeon).", "relaxation of the sheet on the film with PET-MAD and D3, 16 runs (174 atoms): 531 to 1,903 s each on 4 vCPUs (AMD EPYC).", "r²SCAN+rVV10 relaxation of the stack in our DFT code, 16 runs (174 atoms): 108 to 209 s each on 16 vCPUs (AMD EPYC, Intel Xeon)."]}